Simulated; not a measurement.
{"formula": "Sc6Ir5Zn", "space_group": "Immm", "property": "plasma frequency and Fermi velocity", "method": {"name": "r²SCAN", "program": "The DFT code and BoltzTraP2 26.3.1", "known_error": "In our tests on 28 metals, its plasma frequencies missed the measured ones by 13% in the median and were mostly too high, most of all in the magnets Fe and FeSn, at 1.7 and 2.6 times the measured."}, "notes": ["BoltzTraP2 interpolated the bands from 454 irreducible k-points. The sums over the Fermi surface are at 300 K, without spin–orbit coupling. The plasma frequency is Drude's, unscreened. All electrons are taken to have one mean free path λ, which isn't calculated. Correlations that make electrons heavier are left out."], "values": {"plasma_frequency_eV": 3.41, "rms_fermi_velocity_1e5_m_per_s": 4.47, "resistivity_times_mean_free_path_1e-16_ohm_m2": 20.4, "lowest_plasma_frequency_eV": 3.11, "highest_plasma_frequency_eV": 3.56, "resistivity_times_mean_free_path_along_best_axis_1e-16_ohm_m2": 18.1, "resistivity_times_mean_free_path_along_worst_axis_1e-16_ohm_m2": 27.2}, "structure": {"cell": {"a": 4.58, "b": 6.389, "c": 13.775}, "sites": [["Sc", "4g", 0, 0.2465, 0], ["Sc", "8l", 0, 0.2514, 0.3317], ["Ir", "2b", 0, 0.5, 0.5], ["Ir", "4i", 0, 0, 0.1663], ["Ir", "4j", 0.5, 0, 0.3346], ["Zn", "2c", 0.5, 0.5, 0]], "relaxed_in": "r²SCAN", "starting_structure": "a calculated one from the Alexandria database"}, "ground_state": {"method": "r²SCAN", "program": "dft", "energy_above_hull_meV_per_atom": 7, "magnetic_order": "none"}, "notes_on_the_results": {"notes": ["The plasma frequency is 3.56 eV along a, 3.54 along c and 3.11 along b, with a root mean square of 3.41. On their own k-mesh, these sums have 0.37 states per eV and atom at the Fermi level.", "The resistivity times λ is 18.1 × 10⁻¹⁶ Ω m² along c, 18.1 along a and 27.2 along b, with a harmonic mean of 20.4."]}, "run_times": {"this_property": ["r²SCAN single point with band energies, 5 runs (12 atoms, 240 k-points): from 11 s (bands at 77 k-points) to 25 s (bands at 320 k-points) on 16 vCPUs (AMD EPYC), summing to 97 s.", "BoltzTraP2, band interpolation and Boltzmann transport, 3 runs (12 atoms, 7 bands): from 4 s (77 irreducible k-points) to 6 s (454 irreducible k-points) on 4 vCPUs (AMD EPYC), summing to 14 s.", "Together these used 27 vCPU-minutes."]}}